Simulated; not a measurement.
{"formula": "MgSiO3", "space_group": "R-3", "property": "relaxed structure and ground state", "method": {"name": "r²SCANh", "program": "dft", "in_general": "The crystal is relaxed with density functional theory in a plane-wave PAW code, using r²SCANh, a hybrid of r²SCAN with a tenth of exact exchange, with spin. DFT starts from a learned potential's guess (PET-MAD or PET-OMat) where that lies near the starting structure, and from the starting structure too where the guess goes far. A few collinear magnetic orders are tried wherever a moment survives, and the relaxation keeps the starting symmetry unless such an order lowers it. All this is at 0 K, for perfectly ordered crystals, without zero-point energy, spin–orbit coupling, a Hubbard U or long-range dispersion forces. Here r²SCAN relaxes each crystal first and searches its magnetic orders. r²SCANh then relaxes it again on a coarser k-mesh, and its energy is corrected to the usual mesh by the change that r²SCAN shows between the two. That leaves an error of about 2 meV per atom in an insulator, and up to 20 in a metal. Where both functionals give a crystal no moments and a gap of over 0.15 eV, and r²SCAN shows that the coarser mesh displaces its structure, that is corrected in the same way."}, "structure": {"cell": {"a": 4.717, "c": 13.525}, "sites": [["Mg", "6c", 0, 0, 0.1404], ["Si", "6c", 0, 0, 0.3421], ["O", "18f", 0.0113, 0.3806, 0.9265]], "relaxed_in": "r²SCANh", "starting_structure": "a calculated one from the Materials Project", "before_relaxation": {"space_group": "R-3", "cell": {"a": 4.787, "c": 13.729}, "sites": [["Mg", "6c", 0, 0, 0.1396], ["Si", "6c", 0, 0, 0.3421], ["O", "18f", 0.0114, 0.3815, 0.9265]]}}, "values": {"volume_Å3_per_atom": 8.69, "density_g_per_cm3": 3.84, "formation_energy_eV_per_atom": -2.987, "band_gap_eV": 8.16, "least_direct_gap_eV": 8.27, "magnetic_order": "none"}, "notes_on_the_results": {"notes": ["Relaxed MgSiO₃: space group R-3, 10 atoms in the primitive cell, 8.69 Å³ per atom, 3.84 g/cm³", "Neighbours: Mg has 6 O (3 at 1.99 and 3 at 2.16 Å) [MgO₆ octahedron, angles 70 to 101°]. Si has 6 O (3 at 1.76 and 3 at 1.82 Å) [SiO₆ octahedron, angles 81 to 97°]. O has 2 Si at 1.76 and 1.82 Å and 2 Mg at 1.99 and 2.16 Å. The shortest Mg–Si distance is 2.73 Å, Si–Si 2.73 Å and Mg–Mg 2.81 Å.", "Formation energy: −2.987 eV per atom, from hcp Mg (space group P6_3/mmc), Si (space group Fd-3m) and O₂ molecules.", "Magnetism: no moments.", "r²SCAN had relaxed the crystal to 8.76 Å³ per atom.", "Band gap (r²SCANh): 8.16 eV, indirect, from a point near k = (0.08, 0.18, 0.07) to Γ. The least direct gap is 8.27 eV, at Γ. On this structure r²SCAN's gap is 7.22 eV, and its least direct gap is 7.33 eV. Here k is in the reciprocal axes of the conventional cell."]}, "run_times": {"this_calculation": ["r²SCAN single point, 4 runs (10 atoms): from 4 s (100 k-points, spin-polarised) to 6 s (448 k-points) on 4 vCPUs (Intel Xeon), summing to 20 s.", "r²SCAN relaxation (10 atoms, 100 k-points, 5 steps): 5 s on 4 vCPUs (Intel Xeon).", "r²SCANh relaxation (10 atoms, 50 k-points, 6 steps): 13 s on 16 vCPUs (Intel Xeon).", "r²SCAN single point with band energies, 3 runs (10 atoms, 100 k-points): from 3 s (bands at 19 k-points) to 6 s (bands at 139 k-points) on 4 vCPUs (Intel Xeon), summing to 14 s.", "r²SCANh single point with band energies (10 atoms, 4×4×4 k-mesh, bands at 1 k-point): 8 s on 16 vCPUs (AMD EPYC).", "Together these used 8.2 vCPU-minutes."]}}